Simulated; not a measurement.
{"series": "On the (10-14) face of a dichloride of the CdCl₂ type, a metal atom takes 1 Br in exchange for the surface's halide", "what_changes": "the compound", "about": "These values are gathered from the members' own records, and the series may have further members that aren't given here. A pair of members is compared in the methods that have both. The methods disagree on it if two put it in opposite orders, each by more than any stated margin, and it's otherwise too close to tell if one is within that margin. Signs are counted likewise. A percentage is null where the mean size is within the margin. Agreement between methods doesn't show that they're right.", "quantities": [{"quantity": "the energy to take up the last ligand from its acid, in eV", "methods_and_checks": ["A model of a step in thermal atomic layer etching. Materials and reagents are varied systematically, so this pair needn't be a known or workable etch. Each value is the energy of its equation's right side less the left, so a large positive one is a very unfavourable step. What isn't in square brackets is a gas. Each gas is the one written molecule, though some would condense or form dimers, as those of Al and Ga do strongly. Plane-wave PAW DFT, with no zero-point terms. Learned potentials proposed the structures, r²SCAN+rVV10 converged them, and any other method is a single point on those. RPBE has no dispersion term, so can put a state that dispersion binds, as it does a large adsorbed molecule, far too high. This sort missed our check against the temperatures at which chlorosilanes and TiCl₄ begin to etch fluoride powders, which tests only an order. Over 17 cases, the energy of an atom's whole removal from one flat face in r²SCAN+rVV10 put 28 of 38 like pairs (74%) in the measured order, where the mark was 75% and chance gives 50%. Those cases rest on seven slabs, and no other ligand or sort of surface was tested. With two or more ligands on the atom, one search alone can miss a far lower form. "], "members": [{"member": "CoCl₂", "note": "[surface] + HBr → [Co with 1 Br] + HCl. HSE06-D3(BJ) is less sure here.", "r²SCAN+rVV10": -0.13, "HSE06-D3(BJ)": -0.16, "rev-vdW-DF2": -0.15, "RPBE": -0.06, "ωB97M-V": -0.1}, {"member": "MgCl₂", "note": "[surface] + HBr → [Mg with 1 Br] + HCl.", "r²SCAN+rVV10": -0.02, "HSE06-D3(BJ)": -0.08, "rev-vdW-DF2": 0.01, "RPBE": 0.05, "ωB97M-V": -0.03}, {"member": "MnCl₂", "note": "[surface] + HBr → [Mn with 1 Br] + HCl.", "r²SCAN+rVV10": -0.11, "HSE06-D3(BJ)": -0.17, "rev-vdW-DF2": -0.1, "RPBE": -0.06, "ωB97M-V": -0.12}, {"member": "NiCl₂", "note": "[surface] + HBr → [Ni with 1 Br] + HCl.", "r²SCAN+rVV10": -0.14, "HSE06-D3(BJ)": -0.19, "rev-vdW-DF2": -0.17, "RPBE": -0.09, "ωB97M-V": -0.13}], "agreement": {"margin": 0.03, "all methods but RPBE": {"on_each_member's_sign": {"agree": 3, "disagree": 0, "too_close_to_tell": 1}, "on_each_pair's_order": {"agree": 3, "disagree": 0, "too_close_to_tell": 3}}, "all methods": {"on_each_member's_sign": {"agree": 3, "disagree": 1}, "on_each_pair's_order": {"agree": 3, "disagree": 0, "too_close_to_tell": 3}}, "HSE06-D3(BJ) against r²SCAN+rVV10": {"on_each_member's_sign": {"agree": 3, "disagree": 0, "too_close_to_tell": 1}, "on_each_pair's_order": {"agree": 3, "disagree": 0, "too_close_to_tell": 3}, "mean_difference": -0.05, "mean_absolute_difference_as_percent_of_the_mean_size": 50.0, "mean_absolute_difference_in_changes_between_members_as_percent_of_their_mean_size": 26.3}, "rev-vdW-DF2 against r²SCAN+rVV10": {"on_each_member's_sign": {"agree": 3, "disagree": 0, "too_close_to_tell": 1}, "on_each_pair's_order": {"agree": 3, "disagree": 0, "too_close_to_tell": 3}, "mean_difference": -0.0025, "mean_absolute_difference_as_percent_of_the_mean_size": 22.5, "mean_absolute_difference_in_changes_between_members_as_percent_of_their_mean_size": 55.3}, "ωB97M-V against r²SCAN+rVV10": {"on_each_member's_sign": {"agree": 3, "disagree": 0, "too_close_to_tell": 1}, "on_each_pair's_order": {"agree": 3, "disagree": 0, "too_close_to_tell": 3}, "mean_difference": 0.005, "mean_absolute_difference_as_percent_of_the_mean_size": 15.0, "mean_absolute_difference_in_changes_between_members_as_percent_of_their_mean_size": 36.8}, "RPBE against r²SCAN+rVV10": {"on_each_member's_sign": {"agree": 3, "disagree": 0, "too_close_to_tell": 1}, "on_each_pair's_order": {"agree": 3, "disagree": 0, "too_close_to_tell": 3}, "mean_difference": 0.06, "mean_absolute_difference_as_percent_of_the_mean_size": 60.0, "mean_absolute_difference_in_changes_between_members_as_percent_of_their_mean_size": 21.1}}}, {"quantity": "the energy for the atom to leave with its ligands, in eV", "methods_and_checks": ["A model of a step in thermal atomic layer etching. Materials and reagents are varied systematically, so this pair needn't be a known or workable etch. Each value is the energy of its equation's right side less the left, so a large positive one is a very unfavourable step. What isn't in square brackets is a gas. Each gas is the one written molecule, though some would condense or form dimers, as those of Al and Ga do strongly. Plane-wave PAW DFT, with no zero-point terms. Learned potentials proposed the structures, r²SCAN+rVV10 converged them, and any other method is a single point on those. RPBE has no dispersion term, so can put a state that dispersion binds, as it does a large adsorbed molecule, far too high. This sort missed our check against the temperatures at which chlorosilanes and TiCl₄ begin to etch fluoride powders, which tests only an order. Over 17 cases, the energy of an atom's whole removal from one flat face in r²SCAN+rVV10 put 28 of 38 like pairs (74%) in the measured order, where the mark was 75% and chance gives 50%. Those cases rest on seven slabs, and no other ligand or sort of surface was tested. With two or more ligands on the atom, one search alone can miss a far lower form. "], "members": [{"member": "CoCl₂", "note": "[Co with 1 Br] → [vacancy] + CoClBr. HSE06-D3(BJ) is less sure here.", "r²SCAN+rVV10": 2.84, "HSE06-D3(BJ)": 3.04, "rev-vdW-DF2": 2.14, "RPBE": 0.8, "ωB97M-V": 3.08}, {"member": "MgCl₂", "note": "[Mg with 1 Br] → [vacancy] + MgClBr.", "r²SCAN+rVV10": 3.31, "HSE06-D3(BJ)": 3.45, "rev-vdW-DF2": 2.98, "RPBE": 1.84, "ωB97M-V": 3.33}, {"member": "MnCl₂", "note": "[Mn with 1 Br] → [vacancy] + MnClBr.", "r²SCAN+rVV10": 2.82, "HSE06-D3(BJ)": 3.06, "rev-vdW-DF2": 2.32, "RPBE": 1.02, "ωB97M-V": 3.09}, {"member": "NiCl₂", "note": "[Ni with 1 Br] → [vacancy] + NiClBr.", "r²SCAN+rVV10": 3.41, "HSE06-D3(BJ)": 3.33, "rev-vdW-DF2": 2.75, "RPBE": 1.31, "ωB97M-V": 3.46}], "agreement": {"margin": 0.03, "all methods but RPBE": {"on_each_member's_sign": {"agree": 4, "disagree": 0}, "on_each_pair's_order": {"agree": 4, "disagree": 1, "too_close_to_tell": 1}}, "all methods": {"on_each_member's_sign": {"agree": 4, "disagree": 0}, "on_each_pair's_order": {"agree": 4, "disagree": 1, "too_close_to_tell": 1}}, "HSE06-D3(BJ) against r²SCAN+rVV10": {"on_each_member's_sign": {"agree": 4, "disagree": 0}, "on_each_pair's_order": {"agree": 4, "disagree": 1, "too_close_to_tell": 1}, "mean_difference": 0.125, "mean_absolute_difference_as_percent_of_the_mean_size": 5.3, "mean_absolute_difference_in_changes_between_members_as_percent_of_their_mean_size": 45.5}, "rev-vdW-DF2 against r²SCAN+rVV10": {"on_each_member's_sign": {"agree": 4, "disagree": 0}, "on_each_pair's_order": {"agree": 4, "disagree": 1, "too_close_to_tell": 1}, "mean_difference": -0.547, "mean_absolute_difference_as_percent_of_the_mean_size": 17.7, "mean_absolute_difference_in_changes_between_members_as_percent_of_their_mean_size": 56.7}, "ωB97M-V against r²SCAN+rVV10": {"on_each_member's_sign": {"agree": 4, "disagree": 0}, "on_each_pair's_order": {"agree": 5, "disagree": 0, "too_close_to_tell": 1}, "mean_difference": 0.145, "mean_absolute_difference_as_percent_of_the_mean_size": 4.7, "mean_absolute_difference_in_changes_between_members_as_percent_of_their_mean_size": 42.0}, "RPBE against r²SCAN+rVV10": {"on_each_member's_sign": {"agree": 4, "disagree": 0}, "on_each_pair's_order": {"agree": 4, "disagree": 1, "too_close_to_tell": 1}, "mean_difference": -1.85, "mean_absolute_difference_as_percent_of_the_mean_size": 59.9, "mean_absolute_difference_in_changes_between_members_as_percent_of_their_mean_size": 95.1}}}, {"quantity": "the energy of the whole removal from this site, in eV", "methods_and_checks": ["A model of a step in thermal atomic layer etching. Materials and reagents are varied systematically, so this pair needn't be a known or workable etch. Each value is the energy of its equation's right side less the left, so a large positive one is a very unfavourable step. What isn't in square brackets is a gas. Each gas is the one written molecule, though some would condense or form dimers, as those of Al and Ga do strongly. Plane-wave PAW DFT, with no zero-point terms. Learned potentials proposed the structures, r²SCAN+rVV10 converged them, and any other method is a single point on those. RPBE has no dispersion term, so can put a state that dispersion binds, as it does a large adsorbed molecule, far too high. This sort missed our check against the temperatures at which chlorosilanes and TiCl₄ begin to etch fluoride powders, which tests only an order. Over 17 cases, the energy of an atom's whole removal from one flat face in r²SCAN+rVV10 put 28 of 38 like pairs (74%) in the measured order, where the mark was 75% and chance gives 50%. Those cases rest on seven slabs, and no other ligand or sort of surface was tested. With two or more ligands on the atom, one search alone can miss a far lower form. "], "members": [{"member": "CoCl₂", "note": "[surface] + HBr → [vacancy] + CoClBr + HCl. HSE06-D3(BJ) is less sure here.", "r²SCAN+rVV10": 2.72, "HSE06-D3(BJ)": 2.88, "rev-vdW-DF2": 1.99, "RPBE": 0.74, "ωB97M-V": 2.98}, {"member": "MgCl₂", "note": "[surface] + HBr → [vacancy] + MgClBr + HCl.", "r²SCAN+rVV10": 3.29, "HSE06-D3(BJ)": 3.37, "rev-vdW-DF2": 2.99, "RPBE": 1.89, "ωB97M-V": 3.3}, {"member": "MnCl₂", "note": "[surface] + HBr → [vacancy] + MnClBr + HCl.", "r²SCAN+rVV10": 2.71, "HSE06-D3(BJ)": 2.88, "rev-vdW-DF2": 2.22, "RPBE": 0.96, "ωB97M-V": 2.97}, {"member": "NiCl₂", "note": "[surface] + HBr → [vacancy] + NiClBr + HCl.", "r²SCAN+rVV10": 3.27, "HSE06-D3(BJ)": 3.15, "rev-vdW-DF2": 2.59, "RPBE": 1.22, "ωB97M-V": 3.33}], "agreement": {"margin": 0.03, "all methods but RPBE": {"on_each_member's_sign": {"agree": 4, "disagree": 0}, "on_each_pair's_order": {"agree": 4, "disagree": 0, "too_close_to_tell": 2}}, "all methods": {"on_each_member's_sign": {"agree": 4, "disagree": 0}, "on_each_pair's_order": {"agree": 4, "disagree": 0, "too_close_to_tell": 2}}, "HSE06-D3(BJ) against r²SCAN+rVV10": {"on_each_member's_sign": {"agree": 4, "disagree": 0}, "on_each_pair's_order": {"agree": 4, "disagree": 0, "too_close_to_tell": 2}, "mean_difference": 0.0725, "mean_absolute_difference_as_percent_of_the_mean_size": 4.4, "mean_absolute_difference_in_changes_between_members_as_percent_of_their_mean_size": 41.5}, "rev-vdW-DF2 against r²SCAN+rVV10": {"on_each_member's_sign": {"agree": 4, "disagree": 0}, "on_each_pair's_order": {"agree": 4, "disagree": 0, "too_close_to_tell": 2}, "mean_difference": -0.55, "mean_absolute_difference_as_percent_of_the_mean_size": 18.3, "mean_absolute_difference_in_changes_between_members_as_percent_of_their_mean_size": 64.6}, "ωB97M-V against r²SCAN+rVV10": {"on_each_member's_sign": {"agree": 4, "disagree": 0}, "on_each_pair's_order": {"agree": 4, "disagree": 0, "too_close_to_tell": 2}, "mean_difference": 0.147, "mean_absolute_difference_as_percent_of_the_mean_size": 4.9, "mean_absolute_difference_in_changes_between_members_as_percent_of_their_mean_size": 41.5}, "RPBE against r²SCAN+rVV10": {"on_each_member's_sign": {"agree": 4, "disagree": 0}, "on_each_pair's_order": {"agree": 4, "disagree": 0, "too_close_to_tell": 2}, "mean_difference": -1.79, "mean_absolute_difference_as_percent_of_the_mean_size": 59.9, "mean_absolute_difference_in_changes_between_members_as_percent_of_their_mean_size": 95.2}}}, {"quantity": "the energy of the whole removal from the bulk crystal, in eV", "methods_and_checks": ["A model of a step in thermal atomic layer etching. Materials and reagents are varied systematically, so this pair needn't be a known or workable etch. Each value is the energy of its equation's right side less the left, so a large positive one is a very unfavourable step. What isn't in square brackets is a gas. Each gas is the one written molecule, though some would condense or form dimers, as those of Al and Ga do strongly. Plane-wave PAW DFT, with no zero-point terms. Learned potentials proposed the structures, r²SCAN+rVV10 converged them, and any other method is a single point on those. RPBE has no dispersion term, so can put a state that dispersion binds, as it does a large adsorbed molecule, far too high. This sort missed our check against the temperatures at which chlorosilanes and TiCl₄ begin to etch fluoride powders, which tests only an order. Over 17 cases, the energy of an atom's whole removal from one flat face in r²SCAN+rVV10 put 28 of 38 like pairs (74%) in the measured order, where the mark was 75% and chance gives 50%. Those cases rest on seven slabs, and no other ligand or sort of surface was tested. With two or more ligands on the atom, one search alone can miss a far lower form. "], "members": [{"member": "CoCl₂", "note": "[Co's share of the crystal] + HBr → CoClBr + HCl.", "r²SCAN+rVV10": 2.17, "HSE06-D3(BJ)": 2.21, "rev-vdW-DF2": 1.76, "RPBE": 0.63, "ωB97M-V": 2.25}, {"member": "MgCl₂", "note": "[Mg's share of the crystal] + HBr → MgClBr + HCl.", "r²SCAN+rVV10": 2.62, "HSE06-D3(BJ)": 2.68, "rev-vdW-DF2": 2.34, "RPBE": 1.44, "ωB97M-V": 2.61}, {"member": "MnCl₂", "note": "[Mn's share of the crystal] + HBr → MnClBr + HCl.", "r²SCAN+rVV10": 2.19, "HSE06-D3(BJ)": 2.28, "rev-vdW-DF2": 1.81, "RPBE": 0.76, "ωB97M-V": 2.35}, {"member": "NiCl₂", "note": "[Ni's share of the crystal] + HBr → NiClBr + HCl.", "r²SCAN+rVV10": 2.46, "HSE06-D3(BJ)": 2.41, "rev-vdW-DF2": 1.87, "RPBE": 0.72, "ωB97M-V": 2.48}], "agreement": {"margin": 0.03, "all methods but RPBE": {"on_each_member's_sign": {"agree": 4, "disagree": 0}, "on_each_pair's_order": {"agree": 5, "disagree": 0, "too_close_to_tell": 1}}, "all methods": {"on_each_member's_sign": {"agree": 4, "disagree": 0}, "on_each_pair's_order": {"agree": 4, "disagree": 1, "too_close_to_tell": 1}}, "HSE06-D3(BJ) against r²SCAN+rVV10": {"on_each_member's_sign": {"agree": 4, "disagree": 0}, "on_each_pair's_order": {"agree": 5, "disagree": 0, "too_close_to_tell": 1}, "mean_difference": 0.035, "mean_absolute_difference_as_percent_of_the_mean_size": 2.5, "mean_absolute_difference_in_changes_between_members_as_percent_of_their_mean_size": 27.2}, "rev-vdW-DF2 against r²SCAN+rVV10": {"on_each_member's_sign": {"agree": 4, "disagree": 0}, "on_each_pair's_order": {"agree": 5, "disagree": 0, "too_close_to_tell": 1}, "mean_difference": -0.415, "mean_absolute_difference_as_percent_of_the_mean_size": 17.6, "mean_absolute_difference_in_changes_between_members_as_percent_of_their_mean_size": 59.3}, "ωB97M-V against r²SCAN+rVV10": {"on_each_member's_sign": {"agree": 4, "disagree": 0}, "on_each_pair's_order": {"agree": 5, "disagree": 0, "too_close_to_tell": 1}, "mean_difference": 0.0625, "mean_absolute_difference_as_percent_of_the_mean_size": 2.9, "mean_absolute_difference_in_changes_between_members_as_percent_of_their_mean_size": 35.2}, "RPBE against r²SCAN+rVV10": {"on_each_member's_sign": {"agree": 4, "disagree": 0}, "on_each_pair's_order": {"agree": 4, "disagree": 1, "too_close_to_tell": 1}, "mean_difference": -1.47, "mean_absolute_difference_as_percent_of_the_mean_size": 62.4, "mean_absolute_difference_in_changes_between_members_as_percent_of_their_mean_size": 110.5}}}]}